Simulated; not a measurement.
{"formula": "Ca3C3S", "space_group": "P1", "property": "Bader charges", "method": {"name": "r²SCAN, with Bader's analysis of the density", "program": "our DFT code", "known_error": "In our tests on over 100 crystals, our DFT code's and VASP's mean charges of an element differed by 0.01 e in the median, and by about 0.3 e at most, in perchlorates, where our DFT code's match a calculation with all the electrons."}, "notes": ["Sites are numbered by element in the order of the structure's list, and are given only where an element's atoms differ by 0.05 e or more.", "A Bader charge is not an oxidation state: in a salt it's usually smaller, and in an alloy it also counts how the atoms share the space.", "Our own script averages the atoms' charges, and gives any maximum of the density on a bond between two like atoms of a non-metal or metalloid to those atoms.", "The remaining notes are on the crystal's structure and ground state.", "The gap in r²SCAN is typically 20 to 30% too narrow, by our tests."], "caution": "The crystal's structure or ground state is in some doubt; see the notes after the results.", "values": {"mean_charges_e": {"Ca": 1.47, "C": -0.96, "S": -1.52}, "charges_of_unlike_sites_e": {"C1": -0.81, "C2": -0.98, "C3": -1.1}, "mean_basin_volumes_Å3": {"Ca": 13.6, "C": 16.9, "S": 31.3}}, "structure": {"cell": {"a": 3.878, "b": 5.405, "c": 6.576, "alpha": 69.4, "beta": 73.59, "gamma": 77.45}, "sites": [["Ca", "1a", 0, 0, 0], ["Ca", "1a", 0.2242, 0.3394, 0.3733], ["Ca", "1a", 0.4525, 0.6057, 0.6919], ["C", "1a", 0.0143, 0.8338, 0.4278], ["C", "1a", 0.6073, 0.1382, 0.6731], ["C", "1a", 0.8143, 0.9844, 0.5506], ["S", "1a", 0.8245, 0.5043, 0.0393]], "relaxed_in": "r²SCAN", "starting_structure": "a calculated one from the Open Quantum Materials Database"}, "ground_state": {"method": "r²SCAN", "program": "our DFT code", "energy_above_hull_meV_per_atom": 94, "magnetic_order": "none"}, "notes_on_the_results": {"notes": ["The remaining notes are on the crystal's structure and ground state.", "Another structure of this formula, one from OQMD in space group Cm, lies 15 meV per atom below the crystal."]}, "run_times": {"this_property": ["Our DFT code, r²SCAN single point with Bader charges (7 atoms, 350 k-points): 29 s on 4 vCPUs (AMD EPYC)."]}}